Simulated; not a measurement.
{"formula": "CaY3", "space_group": "P-6m2", "property": "orbital make-up of the electronic states", "method": {"name": "r²SCAN, with Löwdin's projections of the states", "program": "our DFT code", "known_error": "In our tests on 61 crystals, our DFT code and VASP agreed within 0.05 eV on a centre and 1 point on a share nine times in ten, but another choice of orbitals often changes a share by 10 to 60% of itself, and typically moves a centre by 0.1 eV, or by 0.3 for an early metal's d and 0.7 for a metal's p."}, "notes": ["Our DFT code projects the states on free atoms' orbitals, made orthogonal by Löwdin's method, and our own script averages over energy, so counts and shares are approximate.", "A shell's centre is the mean energy of the middle 80% of its filled states, over all its element's atoms, and its marks are the means around their 10% and 90% points. Its count includes its share of the bonds, so a formally empty shell has one too.", "Energies are from the Fermi level, and states are counted down to −17 eV. A shell may have gaps between its marks, so its centre is a mean and needn't be a level. Weight in a distant band can pull a mark far out, and the centre too.", "Densities of states are of both spins, and are converged to about 5%, except beside narrow peaks and in dips. Those at the Fermi level are averaged over about 0.1 eV, so beside a steep edge they take in its tail.", "The rest of the states lies in shells that aren't named, such as most elements' outer s, or in no orbital, as between the atoms. Most metals' empty p shells aren't projected on, so their neighbours' counts and shares take in part of that weight.", "The empty d shell of Ca is projected on for the shares, and not for the counts.", "The d shells of Ca and Y are wide enough to take in part of the neighbours' states, so their weight in the filled states and at the Fermi level can be too high.", "The remaining notes are on the crystal's structure and ground state.", "r²SCAN can give a metal moments that are too large, or that the real one lacks, and can choose the wrong order."], "caution": "The crystal's structure or ground state is in some doubt; see the notes after the results.", "structure": {"cell": {"a": 3.678, "c": 12.05}, "sites": [["Ca", "1a", 0, 0, 0], ["Y", "1b", 0, 0, 0.5], ["Y", "2h", "1/3", "2/3", 0.2625]], "relaxed_in": "r²SCAN", "starting_structure": "a calculated one from the Alexandria database"}, "values": {"filled_shells": {"Y 4d": {"electrons_per_atom": 2.1, "centre_eV": -0.91, "lower_mark_eV": -1.9, "upper_mark_eV": -0.2}}, "states_at_the_fermi_level_per_eV_per_atom": 0.72, "mean_states_per_eV_per_atom_in_ranges_from_the_fermi_level": {"−1.5 to 0 eV": 1.12, "−0.3 to 0 eV": 1.01, "0 to 0.3 eV": 0.8, "0 to 1.5 eV": 1.4}, "shares_at_the_fermi_level_percent": {"Y 4d": 70, "Ca 3d": 13, "the rest": 17}, "states_at_the_fermi_level_per_eV_per_atom_of_its_element": {"Ca 3d": 0.36, "Y 4d": 0.68}}, "ground_state": {"method": "r²SCAN", "program": "our DFT code", "energy_above_hull_meV_per_atom": 39, "magnetic_order": "ferrimagnetic", "kind_of_order_is_decided_in_this_method": false}, "notes_on_the_results": {"notes": ["Within 1.5 eV of the Fermi level the density of states, per eV and atom and averaged over about 0.1 eV, is highest (2.03) at +1.25 eV. Within 1.5 eV of the Fermi level it is lowest (0.72) at +0.05 eV.", "The remaining notes are on the crystal's structure and ground state.", "The magnetic order is undecided, since most of the net moment is that of Y spins, alone or in chains or layers, on which the other spins' couplings largely cancel, and no order was obtained that differs only in that these alternate."]}, "run_times": {"this_property": ["Our DFT code, r²SCAN single point with density of states, 2 runs (4 atoms, 363 k-points, 2,646-point k-mesh for the density of states, spin-polarised): 38 to 42 s each on 16 vCPUs (AMD EPYC).", "Of these, the runs added for the analysis of the shells (methods run: r²SCAN) used 11 vCPU-minutes.", "Of these, the runs added for the analysis of the Fermi level (methods run: r²SCAN) used 10 vCPU-minutes.", "A calculation may also rest on runs that weren't added for it."]}}